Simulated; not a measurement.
{"formula": "ZnS", "space_group": "P3m1", "property": "dielectric response", "method": {"name": "r²SCAN perturbation theory, at 0 K", "program": "dft", "known_error": "In our tests against measurements, in r²SCAN, electronic permittivities of main-group and closed-shell compounds were typically 4% too high (65 crystals), and static ones under 20 were 4% off (85, mostly measured at room temperature)."}, "notes": ["The indices and the reflectance, at normal incidence, hold well below the gap and above the vibrations, and the polarisability is by Clausius and Mossotti's relation. A single permittivity is a mean over directions, and the single index and the reflectance follow from the mean electronic permittivity. The principal indices are listed lowest first, and the birefringence is their spread.", "Tensors have x along a and y in the plane of a and b, and a Born tensor is that of the atom at its site's listed position, with a row for each direction of the field. An element's sites are numbered in the structure's order.", "The listed frequencies are harmonic, at Γ and transverse, with each degenerate set given once. Stability away from Γ wasn't calculated.", "The static permittivity is for a cell that keeps its shape, so it leaves out any part from a piezoelectric strain.", "The remaining notes are on the crystal's structure and ground state.", "The gap in r²SCAN is typically 20 to 30% too narrow, by our tests."], "caution": "Some of these results are doubtful; see the notes after them.", "values": {"static_permittivity": 8.47, "electronic_permittivity": 5.41, "ionic_permittivity": 3.06, "refractive_index": 2.33, "principal_refractive_indices": [2.322, 2.322, 2.333], "birefringence": 0.011, "reflectance_below_the_gap": 0.159, "electronic_polarisability_Å3_per_formula_unit": 5.56, "static_permittivity_tensor": [[8.39, 0, 0], [0, 8.39, 0], [0, 0, 8.63]], "electronic_permittivity_tensor": [[5.39, 0, 0], [0, 5.39, 0], [0, 0, 5.44]], "born_charges_e": [{"site": "Zn1", "mean": 1.99, "tensor": [[1.99, 0, 0], [0, 1.99, 0], [0, 0, 2.0]]}, {"site": "Zn2", "mean": 1.97, "tensor": [[1.94, 0, 0], [0, 1.94, 0], [0, 0, 2.03]]}, {"site": "Zn3", "mean": 1.98, "tensor": [[1.95, 0, 0], [0, 1.95, 0], [0, 0, 2.02]]}, {"site": "Zn4", "mean": 1.98, "tensor": [[1.97, 0, 0], [0, 1.97, 0], [0, 0, 2.0]]}, {"site": "Zn5", "mean": 1.97, "tensor": [[1.94, 0, 0], [0, 1.94, 0], [0, 0, 2.03]]}, {"site": "Zn6", "mean": 1.98, "tensor": [[1.97, 0, 0], [0, 1.97, 0], [0, 0, 1.99]]}, {"site": "Zn7", "mean": 1.99, "tensor": [[1.99, 0, 0], [0, 1.99, 0], [0, 0, 2.0]]}, {"site": "Zn8", "mean": 1.98, "tensor": [[1.95, 0, 0], [0, 1.95, 0], [0, 0, 2.02]]}, {"site": "S1", "mean": -1.98, "tensor": [[-1.97, 0, 0], [0, -1.97, 0], [0, 0, -2.01]]}, {"site": "S2", "mean": -1.97, "tensor": [[-1.94, 0, 0], [0, -1.94, 0], [0, 0, -2.03]]}, {"site": "S3", "mean": -1.98, "tensor": [[-1.98, 0, 0], [0, -1.98, 0], [0, 0, -1.99]]}, {"site": "S4", "mean": -1.98, "tensor": [[-1.95, 0, 0], [0, -1.95, 0], [0, 0, -2.03]]}, {"site": "S5", "mean": -1.98, "tensor": [[-1.96, 0, 0], [0, -1.96, 0], [0, 0, -2.01]]}, {"site": "S6", "mean": -1.98, "tensor": [[-1.97, 0, 0], [0, -1.97, 0], [0, 0, -2.01]]}, {"site": "S7", "mean": -1.98, "tensor": [[-1.97, 0, 0], [0, -1.97, 0], [0, 0, -2.01]]}, {"site": "S8", "mean": -1.98}], "infrared_active_frequencies_cm-1": [34, 34, 58, 58, 69, 69, 78, 78, 142, 142, 182, 183, 272, 274, 275, 276, 279, 279, 281, 286, 287, 338, 338, 339, 340, 340, 342, 342], "permittivity_that_each_adds": [0.0, 0.0, 0.0, 0.0, 0.0, 0.0, 0.0, 0.0, 0.0, 0.0, 0.0, 0.0, 1.06, 1.94, 0.0, 0.04, 0.01, 0.0, 0.01, 0.0, 0.0, 0.0, 0.0, 0.0, 0.0, 0.0, 0.0, 0.0], "other_optical_frequencies_cm-1": [72, 196], "highest_polar_longitudinal_frequency_cm-1": 343}, "measured": ["Measured on ZnS (phase not stated): electronic permittivity 5.2 (optical dielectric constant).", "Measured on ZnS (ZnS type): electronic permittivity 5.07.", "Measured on ZnS (F-43m): highest zone-centre phonon 277 cm⁻¹ (Raman scattering at room temperature).", "Measured on ZnS (F-43m): highest zone-centre phonon 278 cm⁻¹ (at 16 K, by Raman scattering).", "Measured on ZnS (F-43m): highest zone-centre phonon 277.5 cm⁻¹ (16 K, Raman scattering).", "Measured on ZnS (phase not stated): refractive index 2.356 (Ag-activated).", "Measured on ZnS (phase not stated): refractive index 2.356 (298 K).", "Measured on ZnS (sphalerite, F-43m): refractive index 2.37 (at 589 nm, mineral).", "Measured on ZnS (wurtzite, P63mc): size of the birefringence 0.004 (single crystal, at 1400 nm).", "Measured on ZnS (wurtzite, P63mc): size of the birefringence 0.02.", "Measured on ZnS (phase not stated): static permittivity 8.3 (300 K).", "Measured on ZnS (F-43m): static permittivity 8.9 (300 K, oscillator fit to infrared reflectivity).", "Measured on ZnS (phase not stated): static permittivity 8.7 (polycrystal, 298 K, DC).", "Measured on ZnS (zincblende, F-43m): zone-centre LO phonon 351 cm⁻¹ (Raman).", "Measured on ZnS (ZnS structure): zone-centre LO phonon 350 cm⁻¹ (infrared reflectivity oscillator fit).", "Measured on ZnS (sphalerite, F-43m): zone-centre LO phonon 350 cm⁻¹ (298 K, natural grains in sulfide ore, Raman)."], "structure": {"cell": {"a": 3.809, "c": 24.933}, "sites": [["Zn", "1a", 0, 0, 0], ["Zn", "1a", 0, 0, 0.2502], ["Zn", "1a", 0, 0, 0.5004], ["Zn", "1b", "1/3", "2/3", 0.125], ["Zn", "1b", "1/3", "2/3", 0.3754], ["Zn", "1b", "1/3", "2/3", 0.7502], ["Zn", "1c", "2/3", "1/3", 0.6252], ["Zn", "1c", "2/3", "1/3", 0.8752], ["S", "1a", 0, 0, 0.0936], ["S", "1a", 0, 0, 0.3439], ["S", "1a", 0, 0, 0.594], ["S", "1b", "1/3", "2/3", 0.2187], ["S", "1b", "1/3", "2/3", 0.4691], ["S", "1b", "1/3", "2/3", 0.8439], ["S", "1c", "2/3", "1/3", 0.7188], ["S", "1c", "2/3", "1/3", 0.9688]], "relaxed_in": "r²SCAN", "starting_structure": "a calculated one from the Materials Project"}, "ground_state": {"method": "r²SCAN", "program": "dft", "energy_above_hull_meV_per_atom": 0, "magnetic_order": "none"}, "notes_on_the_results": {"notes": ["The k-mesh may be coarse for the vibrations. It wasn't refined further, since a small error in their forces would change the static permittivity by under 4%.", "Of the 3.06 that the ions add to the mean permittivity, 1.94 comes from the vibration at 274 cm⁻¹ (kinetic energy 67% S and 33% Zn) and 1.06 from that at 272 cm⁻¹ (67% S and 33% Zn). The polar vibrations' mean frequency, weighted by what each adds and taken over inverse squares, is 273 cm⁻¹.", "The lowest optical vibration's kinetic energy is 69% Zn and 31% S, and the highest one's 71% S and 29% Zn."]}, "run_times": {"this_property": ["r²SCAN DFPT Γ-point phonons, permittivity and Born charges with their ground state (16 atoms, 98 k-points, further k-points of its own for the field's response): 85 s on 16 vCPUs (AMD EPYC)."]}}